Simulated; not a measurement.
{"formula": "YAuOSe", "space_group": "P4/nmm", "property": "refractive index and optical absorption", "method": {"name": "r²SCAN by independent particles, moved to HSE06's gap, without excitons, local fields, phonons or spin–orbit coupling", "program": "dft", "known_error": "In our tests on 54 crystals with direct gaps over 1.2 eV, it missed the refractive index measured below the gap by 3% on average, while Abbe numbers were about a quarter too high, and absorption near the edge was often only half the measured."}, "notes": ["If p, d or f levels of Au form a band edge, spin–orbit coupling mixes them, which can shrink the spread between polarisations.", "The onsets share the error of HSE06's gap. In our tests on 150 semiconductors to which it gave 1 to 4 eV, HSE06 missed the measured gap by 0.3 eV on average, and was up to about 1 eV too narrow in ionic ones."], "caution": "Some of these results are doubtful; see the notes after them.", "values": {"refractive_index_at_long_wavelengths": 2.91, "electronic_permittivity": 8.49, "refractive_index_at_589_nm": 3.34, "refractive_index_at_589_nm_by_polarisation": {"across c": 3.24, "along c": 3.56}, "birefringence_at_long_wavelengths": 0.132, "birefringence_at_589_nm": 0.32, "abbe_number": null, "onset_of_direct_absorption_at_1_per_μm_eV": 1.34, "onset_above_band_gap_eV": 0.04, "onset_of_direct_absorption_at_10_per_μm_eV": 2.25, "direct_absorption_at_589_nm_per_μm": 6.1, "efficiency_of_an_ideal_solar_cell_0.5_μm_thick_by_direct_absorption_percent": 30.9}, "structure": {"origin_choice": 2, "cell": {"a": 3.916, "c": 9.56}, "sites": [["Y", "2c", 0.25, 0.25, 0.3843], ["Au", "2a", 0.75, 0.25, 0], ["O", "2b", 0.75, 0.25, 0.5], ["Se", "2c", 0.25, 0.25, 0.7837]], "relaxed_in": "r²SCAN", "starting_structure": "a guess, made by putting other elements into a known structure and scaling its cell"}, "ground_state": {"method": "r²SCAN", "program": "dft", "energy_above_hull_meV_per_atom": 162, "magnetic_order": "none"}, "notes_on_the_results": {"notes": ["Every transition is moved up by 0.53 eV, which makes the least direct gap 1.30 eV, as in HSE06. That is also its band gap.", "The transition across r²SCAN's least direct gap, at Γ, is allowed: its Kane energy 2|p|²/m is 1.88 eV, as a mean over polarisations (2.8 across c and 0.00 along c). That is summed over the 2 transitions within about 0.03 eV of the lowest.", "Some polarisation reaches 1 per μm at 1.32 eV, and at 1.88 eV all of them do, a spread of 0.56 eV. By axis, it is first reached at 1.32 eV across c and 1.88 eV along c.", "Up to 8 eV, the mean ε₂, smoothed, has peaks of 3.9 at 2.4 eV, 7.5 at 4.1 eV, 13 at 5.1 eV and 9.2 at 6.0 eV.", "Light of 589 nm lies above the direct gap, so the index there is the real part of a complex one, which we haven't tested and which can change fast with the wavelength. The mean index doesn't rise from 656 nm to 486, where it is 3.22 and 3.10, so it has no Abbe number.", "Sunlight (AM1.5G) offers 35.7 mA/cm² above the band gap of 1.30 eV, of which a film 500 nm thick on a mirror, with no reflection at its front, absorbs 33.4. With only the radiative loss of a perfect absorber with that gap, a film's efficiency would be 30.9%.", "Spin–orbit coupling, which is left out, narrows the least direct gap by 0.08 eV, and may move the onsets by as much.", "The remaining notes are on the crystal's structure and ground state.", "In our tests on compounds of Rh, Ir, Pd, Pt or Au with oxygen or a halogen, so narrow a gap in r²SCAN was typically 45 to 65% narrower than HSE06's, which may itself be too wide."]}, "run_times": {"this_property": ["HSE06 single point with band energies (8 atoms, 147 k-points, bands at 3 k-points): 32 s on 16 vCPUs (AMD EPYC).", "r²SCAN single point with independent-particle optics, 2 runs (8 atoms, 256 k-points): 14 s (1 k-point for the optics, 22 empty bands) and 4.3 min (40 empty bands) on 4 vCPUs (AMD EPYC).", "Together these used 27 vCPU-minutes."]}}